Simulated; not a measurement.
{"formula": "PdTe2", "space_group": "P-3m1", "property": "orbital make-up of the electronic states", "method": {"name": "r²SCAN+rVV10, with Löwdin's projections of the states", "program": "our DFT code", "known_error": "In our tests on 61 crystals, our DFT code and VASP agreed within 0.05 eV on a centre and 1 point on a share nine times in ten, but another choice of orbitals often changes a share by 10 to 60% of itself, and typically moves a centre by 0.1 eV, or by 0.3 for an early metal's d and 0.7 for a metal's p."}, "notes": ["Our DFT code projects the states on free atoms' orbitals, made orthogonal by Löwdin's method, and our own script averages over energy, so counts and shares are approximate.", "A shell's centre is the mean energy of the middle 80% of its filled states, over all its element's atoms, and its marks are the means around their 10% and 90% points. Its count includes its share of the bonds, so a formally empty shell has one too.", "Energies are from the Fermi level, and states are counted down to −12 eV, or −17 for Te 5s and Te 5p. A shell may have gaps between its marks, so its centre is a mean and needn't be a level. Weight in a distant band can pull a mark far out, and the centre too.", "Densities of states are of both spins, and are converged to about 5%, except beside narrow peaks and in dips. Those at the Fermi level are averaged over about 0.1 eV, so beside a steep edge they take in its tail.", "The rest of the states lies in shells that aren't named, such as most elements' outer s, or in no orbital, as between the atoms. Most metals' empty p shells aren't projected on, so their neighbours' counts and shares take in part of that weight.", "These states are calculated without spin–orbit coupling, which would split Te 5p."], "values": {"filled_shells": {"Pd 4d": {"electrons_per_atom": 9.1, "centre_eV": -3.84, "lower_mark_eV": -5.4, "upper_mark_eV": -2.3}, "Te 5s": {"electrons_per_atom": 1.9, "centre_eV": -11.71, "lower_mark_eV": -13.0, "upper_mark_eV": -6.6}, "Te 5p": {"electrons_per_atom": 4.1, "centre_eV": -3.5, "lower_mark_eV": -5.9, "upper_mark_eV": -0.9}}, "states_at_the_fermi_level_per_eV_per_atom": 0.47, "mean_states_per_eV_per_atom_in_ranges_from_the_fermi_level": {"−1.5 to 0 eV": 0.46, "−0.3 to 0 eV": 0.35, "0 to 0.3 eV": 0.57, "0 to 1.5 eV": 0.55}, "shares_at_the_fermi_level_percent": {"Te 5p": 68, "Pd 4d": 22, "Te 5s": 5, "the rest": 5}, "states_at_the_fermi_level_per_eV_per_atom_of_its_element": {"Pd 4d": 0.31, "Te 5s": 0.033, "Te 5p": 0.49}}, "structure": {"cell": {"a": 4.052, "c": 5.162}, "sites": [["Pd", "1a", 0, 0, 0], ["Te", "2d", "1/3", "2/3", 0.2658]], "relaxed_in": "r²SCAN+rVV10", "starting_structure": "a measured one from the Crystallography Open Database"}, "ground_state": {"method": "r²SCAN+rVV10", "program": "our DFT code", "energy_above_hull_meV_per_atom": 0, "magnetic_order": "none"}, "notes_on_the_results": {"notes": ["Within 1.5 eV of the Fermi level the density of states, per eV and atom and averaged over about 0.1 eV, is highest (0.69) at the lower end of that range. Within 1.5 eV of the Fermi level it is lowest (0.32) at −0.25 eV."]}, "run_times": {"this_property": ["Our DFT code, r²SCAN+rVV10 single point with density of states (3 atoms, 700 k-points, 4,693-point k-mesh for the density of states): 12 s on 4 vCPUs (AMD EPYC)."]}}